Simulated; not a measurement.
{"formula": "Sc5Rh", "space_group": "C2/m", "property": "magnetic ground state among collinear orders", "method": {"name": "r²SCAN", "program": "dft", "known_error": "On metals with no moment on V to Ni or in an f shell in our tests, it told rightly whether a magnet has a net moment or is an antiferromagnet in 4 of 7, gave moments to 7 of 18 that have no magnetic order, and made weak magnets' moments several times too large. Its competing phases and elements may have used any of our builds. Put on one zero, their energies agreed within 0.13 meV per atom in nine of ten, but about one magnetic run in fifty ended in another state."}, "notes": ["The moments are spins alone, and a site's is that within a sphere whose radius is about 0.4 of its atom's shortest bond.", "A label such as Sc1 counts that element's sites, in the structure's order."], "caution": "Some of these results are doubtful; see the notes after them.", "values": {"magnetic_order": "antiferromagnetic", "kind_of_order_is_decided_in_this_method": true, "net_moment_μB_per_formula_unit": 0.0, "site_moments_μB": {"Sc1": [0.43, -0.43], "Sc2": [0.29, -0.29], "Sc3": [0.08, -0.08]}, "list_of_orders": [{"order": "the ground state's order (spins opposed in none of the Sc1–Sc2 pairs at 3.31 Å, none of the Sc1–Sc1 pairs at 3.36 Å, none of the Sc2–Sc2 pairs at 3.43 Å, all at 4.70 Å and none of the Sc1–Sc1 pairs at 5.81 Å)", "energy_meV_per_magnetic_atom": -3.7}, {"order": "spins opposed in none of the Sc1–Sc2 pairs at 3.31 Å, none of the Sc1–Sc1 pairs at 3.36 Å, all of the Sc2–Sc2 pairs at 3.43 Å, all at 4.70 Å and all of the Sc1–Sc1 pairs at 5.81 Å", "energy_meV_per_magnetic_atom": -2.0}, {"order": "spins opposed in none of the Sc1–Sc1 pairs at 3.36 Å and all at 5.81 Å (0.4 μB on only 1/3 of the Sc)", "energy_meV_per_magnetic_atom": -1.4}, {"order": "parallel spins (0.5 μB on only 1/3 of the Sc)", "energy_meV_per_magnetic_atom": 0}]}, "structure": {"cell": {"a": 11.108, "b": 3.377, "c": 7.592, "beta": 111.1}, "sites": [["Sc", "2a", 0, 0, 0], ["Sc", "4i", 0.3304, 0, 0.2005], ["Sc", "4i", 0.3649, 0, 0.629], ["Rh", "2c", 0, 0, 0.5]], "relaxed_in": "r²SCAN", "starting_structure": "a calculated one from the Alexandria database"}, "ground_state": {"method": "r²SCAN", "program": "dft", "energy_above_hull_meV_per_atom": 58}, "notes_on_the_results": {"notes": ["By their coarse meshes of k-points, the list's energies can be several meV off.", "Spins are parallel out to 3.43 Å, and opposed in all of the Sc2–Sc2 pairs at 4.75 Å and in none of the Sc1–Sc2 pairs at 4.81 Å. The spins form (001) layers 1.4 to 4.2 Å apart, three up and three down. DFT often gives a metal weak moments that the real one lacks, so this one's may not be real.", "This is the lowest state found from nine collinear starts. The list's distances and energies, per magnetic atom, are from rougher runs with fewer k-points, on the structure relaxed from parallel spins. With the two compared states relaxed and with the full k-points, this state lies 5.0 meV per magnetic atom below parallel spins. The list leaves out further states, from −0.9 up. The atoms that count as magnetic here are 3/5 of the Sc."]}}